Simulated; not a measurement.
{"material": "amorphous SiO₂/largely crystalline HfO₂ with an oxide layer of 75% C and 25% Al", "family": "dipole layers between amorphous silica and largely crystalline hafnia", "design": {"dopant": "C", "codopant": "Al", "share": 25}, "added_cations_1e14_per_cm2": {"Al": 1.81, "C": 5.44}, "method": "Learned potentials made this structure. NEP89 quenched the two films, and PET-MAD relaxed them, and then, with every mass set to 25 u, melted the middle of the stack at 5000 K, held it at 3200 K for 4.5 ps, cooled it to 1400 K in 9 ps and then to 100 K, and relaxed it. r²SCAN at 500 eV (PAW, Γ point, dipole correction) then relaxed it for up to 12 steps, towards 0.12 eV/Å. Atoms tagged 0 stayed where the potentials put them, and those tagged 2 moved as one body. The undoped stacks' and crystalline oxides' values were calculated beforehand in the DFT code, with the same PAW files. A threshold shift is the vacuum step of a blank, which is the same stack with a layer of HfO₂, less this stack's. In trials with C alone, no chain of bonds joined the silica to the hafnia in 12 of 16 cells. The shift of such a cell is that of two separate faces with the oxide between them, and not of a bonded gate stack. About half of the carbon was free CO₂.", "check_against_measurements": "This method missed its check: for six elements, differences between mean shifts were 0.32 V off, where 0.25 was allowed and predicting no change gives 0.44. That supports a large change's direction, and not its size. The other quantities are unchecked. Measured with Al alone, in other stacks: +40 mV for each 10¹⁴/cm² (Suarez-Segovia et al., IEEE Electron Device Letters), and +0.12 V for 0.56 nm of its oxide (Zheng et al., IEEE Transactions on Electron Devices, 2022). No measured shift was compared for C.", "limits": "There is no silicon channel, gate metal or fixed charge, and the layer was put at the interface by hand. The potentials have no explicit long-range electrostatics. PET-MAD's energies favour large dipoles more than r²SCAN's do, so it probably exaggerates differences between layers. The slab's free faces can set its gap. The melt's height is fixed by an assumed volume for each oxide, which the added thickness mostly repeats.", "note": "This is one small glass. Its step scatters from glass to glass by 0.6 to 1.2 V, depending on the layer, so only the mean of many is a prediction. A state's shares are as the DFT code divides it among the atoms, and another division would give other shares.", "zero_of_the_shifts": "The blank only adds HfO₂ to HfO₂, which should shift nothing, yet its vacuum step lies 0.26 ± 0.05 V from that of the stack with no layer, for an unknown cause. So the zero of these shifts is unsure by about that much, and those from the blank were mostly more negative than the measured ones.", "threshold_shift_of_all_cells_V": {"mean": -0.354, "standard_error": 0.119, "cells": 121, "mean_from_the_stack_with_no_layer": -0.088}, "r2SCAN": {"vacuum_step_hafnia_less_silica_eV": -1.635, "slab_gap_eV": 4.14, "highest_filled_state_shares": {"O": 0.93, "Si": 0.0, "Hf": 0.03, "C": 0.04, "Al": 0.0}, "lowest_empty_state_shares": {"O": 0.4, "Si": 0.0, "Hf": 0.6, "C": 0.0, "Al": 0.0}, "threshold_shift_V": 0.368, "largest_force_left_eV_per_angstrom": 0.362, "dopants": {"Al": {"effective_coordination_number": 4.85, "oxygen_bond_angstrom": 1.841, "share_of_its_oxygens_on_Si": 0.0, "share_of_its_oxygens_on_Hf": 0.89}, "C": {"effective_coordination_number": 2.27, "oxygen_bond_angstrom": 1.199, "share_of_its_oxygens_on_Si": 0.0, "share_of_its_oxygens_on_Hf": 0.43}}, "Si_O_Si_bridges": 47, "oxygens_on_one_Si": 2, "O_O_bonds": 0}, "structure_from_the_learned_potentials": {"cell_angstrom": [10.5, 10.5, 30.0], "elements": "O O Si O O O O O O Si Si O Si Si Si O O O Si O O O Si O O O Si Si O O Si O O O Si O Si O O Si O O O O O Si O Si O Si Si O O Si Si Si O O O O O Si O O O O Si Si O O O O Hf O O Hf Hf O O Hf O O O Hf O O O O O O O O O Hf O O O Hf Hf O O Hf O Hf O O Hf O Hf O Hf O O O Hf O Hf Hf O O O O O Hf Hf O Hf Hf Hf Hf O O O O O O Hf O O O O Hf O O O O O C C O Al O O O O O C O O C O O Al O C O C", "tags": "01111011100000101111101111100001011011100010001001100011011011101101010121122121111122211211222211222111122221212111122222112112111111221122222211111111111111111111111", "positions_angstrom": [[4.499, 5.243, 8.118], [1.916, 2.564, 9.836], [5.703, 4.059, 11.962], [8.963, 4.756, 15.433], [3.733, 8.842, 11.952], [5.368, 9.921, 7.948], [6.879, 4.888, 12.717], [9.711, 10.351, 10.456], [10.375, 5.741, 10.619], [0.792, 3.009, 8.768], [7.914, 2.068, 6.494], [8.447, 5.785, 8.627], [2.76, 0.124, 5.754], [0.438, 2.083, 5.983], [9.076, 6.49, 9.937], [2.792, 8.955, 5.34], [1.951, 6.109, 12.37], [9.648, 7.968, 9.521], [0.377, 6.383, 12.056], [8.049, 6.896, 13.925], [1.479, 9.165, 10.423], [0.823, 3.657, 5.599], [5.246, 8.438, 11.458], [5.983, 1.325, 9.861], [7.986, 6.668, 11.132], [8.064, 1.472, 11.424], [1.745, 2.139, 11.409], [3.788, 9.513, 8.141], [1.086, 4.467, 8.049], [6.609, 2.054, 5.489], [2.963, 7.455, 6.171], [5.073, 7.31, 10.151], [4.731, 3.863, 5.864], [5.804, 2.413, 12.114], [4.674, 5.711, 9.706], [4.02, 1.155, 5.335], [2.91, 4.893, 11.887], [10.449, 7.979, 11.997], [5.979, 7.501, 12.551], [8.201, 5.135, 7.17], [9.337, 1.757, 5.741], [6.716, 5.608, 6.601], [0.22, 1.795, 11.854], [8.079, 3.522, 7.198], [2.84, 0.066, 7.373], [6.01, 0.874, 8.363], [5.708, 4.635, 10.413], [5.057, 2.26, 6.021], [9.622, 5.495, 6.4], [9.551, 1.449, 10.772], [6.477, 1.084, 11.349], [3.342, 8.028, 7.648], [1.396, 0.926, 5.293], [5.08, 5.308, 6.588], [2.824, 9.816, 11.012], [9.309, 6.065, 14.562], [7.493, 1.018, 7.684], [2.62, 0.787, 11.673], [4.332, 4.659, 12.64], [1.676, 6.366, 6.188], [3.23, 5.314, 10.347], [7.245, 6.478, 12.577], [9.858, 2.569, 9.588], [4.261, 6.503, 5.79], [3.723, 9.897, 9.693], [10.103, 5.61, 13.215], [0.707, 5.04, 6.537], [10.403, 8.903, 10.621], [0.707, 1.94, 7.565], [2.177, 3.474, 12.183], [5.08, 1.998, 7.634], [6.546, 2.804, 15.147], [9.075, 4.675, 23.168], [3.6, 7.679, 19.116], [0.366, 2.884, 19.353], [3.824, 2.088, 24.273], [7.324, 2.089, 24.275], [0.719, 8.294, 19.324], [5.573, 6.038, 24.648], [0.364, 6.513, 20.526], [1.892, 10.21, 21.052], [9.301, 3.385, 17.458], [9.118, 5.084, 21.08], [10.406, 5.099, 16.853], [0.32, 8.812, 22.892], [9.076, 3.233, 24.697], [3.823, 8.811, 22.889], [5.534, 4.92, 21.076], [7.332, 2.451, 19.075], [3.828, 6.089, 22.689], [10.321, 0.4, 18.878], [3.544, 7.569, 15.074], [7.318, 8.81, 22.89], [9.068, 9.924, 23.175], [7.322, 6.091, 22.689], [9.069, 0.789, 24.647], [4.14, 2.421, 19.013], [8.944, 3.766, 19.446], [5.571, 9.928, 23.178], [7.328, 3.561, 22.881], [2.073, 3.231, 24.691], [0.366, 1.286, 20.672], [5.672, 2.192, 20.942], [5.673, 3.675, 19.46], [7.307, 5.061, 19.171], [0.324, 6.092, 22.688], [5.576, 4.677, 23.166], [5.572, 0.792, 24.654], [0.32, 7.334, 24.278], [9.105, 10.189, 20.962], [3.822, 7.335, 24.278], [5.619, 10.147, 20.969], [9.068, 8.479, 24.702], [3.602, 10.083, 19.301], [0.151, 1.876, 17.459], [1.97, 4.97, 20.687], [7.414, 6.418, 20.621], [0.322, 2.088, 24.272], [2.071, 6.036, 24.644], [3.826, 3.56, 22.879], [2.072, 0.789, 24.645], [0.32, 0.84, 22.688], [9.006, 7.629, 20.393], [7.373, 1.057, 20.57], [7.318, 7.335, 24.279], [7.059, 10.042, 18.805], [2.403, 3.525, 19.044], [2.071, 9.923, 23.173], [5.22, 8.886, 19.352], [3.768, 6.221, 20.547], [8.817, 8.914, 17.983], [9.017, 2.271, 20.93], [2.234, 2.251, 20.744], [5.632, 7.432, 20.67], [3.829, 0.84, 22.69], [2.071, 8.478, 24.7], [3.884, 1.109, 20.587], [2.158, 7.447, 21.109], [7.319, 0.841, 22.691], [0.324, 3.561, 22.877], [5.569, 8.482, 24.707], [2.075, 4.675, 23.166], [9.072, 6.038, 24.646], [5.574, 3.235, 24.692], [6.872, 7.898, 18.327], [3.603, 1.023, 16.295], [10.312, 6.772, 15.633], [2.942, 6.913, 15.808], [5.475, 9.78, 16.035], [3.96, 4.899, 19.006], [2.31, 8.826, 19.914], [5.812, 3.896, 17.052], [6.079, 9.953, 11.553], [1.395, 3.777, 17.182], [9.111, 10.366, 13.893], [2.361, 6.241, 16.558], [2.472, 1.182, 16.677], [10.258, 5.55, 18.794], [9.138, 0.943, 15.943], [6.198, 3.346, 16.096], [5.022, 9.23, 16.961], [2.136, 1.491, 17.96], [9.742, 9.206, 19.541], [5.988, 10.269, 15.131], [7.617, 8.934, 18.33], [1.36, 1.093, 15.962], [9.142, 0.398, 14.904]]}, "structure_after_r2SCAN": {"cell_angstrom": [10.5, 10.5, 30.0], "elements": "O O Si O O O O O O Si Si O Si Si Si O O O Si O O O Si O O O Si Si O O Si O O O Si O Si O O Si O O O O O Si O Si O Si Si O O Si Si Si O O O O O Si O O O O Si Si O O O O Hf O O Hf Hf O O Hf O O O Hf O O O O O O O O O Hf O O O Hf Hf O O Hf O Hf O O Hf O Hf O Hf O O O Hf O Hf Hf O O O O O Hf Hf O Hf Hf Hf Hf O O O O O O Hf O O O O Hf O O O O O C C O Al O O O O O C O O C O O Al O C O C", "tags": "01111011100000101111101111100001011011100010001001100011011011101101010121122121111122211211222211222111122221212111122222112112111111221122222211111111111111111111111", "positions_angstrom": [[4.499, 5.243, 8.118], [1.917, 2.553, 9.826], [5.664, 4.006, 11.936], [8.761, 4.644, 15.447], [3.717, 8.837, 11.956], [5.368, 9.921, 7.948], [6.852, 4.827, 12.674], [9.684, 10.314, 10.443], [10.266, 5.683, 10.778], [0.792, 3.009, 8.768], [7.914, 2.068, 6.494], [8.447, 5.785, 8.627], [2.76, 0.124, 5.754], [0.438, 2.083, 5.983], [9.045, 6.454, 9.978], [2.792, 8.955, 5.34], [1.927, 6.102, 12.371], [9.678, 7.903, 9.558], [0.339, 6.386, 12.168], [7.943, 6.817, 13.898], [1.463, 9.157, 10.465], [0.823, 3.657, 5.599], [5.214, 8.413, 11.445], [5.97, 1.306, 9.862], [7.899, 6.673, 11.11], [8.054, 1.438, 11.41], [1.736, 2.127, 11.398], [3.788, 9.513, 8.141], [1.086, 4.467, 8.049], [6.609, 2.054, 5.489], [2.963, 7.455, 6.171], [5.043, 7.297, 10.134], [4.731, 3.863, 5.864], [5.785, 2.366, 12.114], [4.648, 5.697, 9.704], [4.02, 1.155, 5.335], [2.877, 4.886, 11.881], [10.412, 7.978, 12.042], [5.895, 7.446, 12.543], [8.201, 5.135, 7.17], [9.337, 1.757, 5.741], [6.716, 5.608, 6.601], [0.219, 1.744, 11.83], [8.079, 3.522, 7.198], [2.84, 0.066, 7.373], [6.01, 0.874, 8.363], [5.668, 4.597, 10.395], [5.057, 2.26, 6.021], [9.622, 5.495, 6.4], [9.543, 1.418, 10.756], [6.469, 1.046, 11.344], [3.342, 8.028, 7.648], [1.396, 0.926, 5.293], [5.08, 5.308, 6.588], [2.815, 9.812, 11.02], [9.132, 6.007, 14.658], [7.493, 1.018, 7.684], [2.633, 0.791, 11.665], [4.303, 4.616, 12.616], [1.676, 6.366, 6.188], [3.201, 5.311, 10.344], [7.158, 6.427, 12.545], [9.859, 2.554, 9.584], [4.261, 6.503, 5.79], [3.704, 9.875, 9.694], [10.19, 5.715, 13.464], [0.707, 5.04, 6.537], [10.391, 8.877, 10.65], [0.707, 1.94, 7.565], [2.124, 3.476, 12.169], [5.08, 1.998, 7.634], [5.837, 2.583, 15.762], [8.205, 4.776, 23.571], [2.72, 7.815, 19.53], [-0.493, 2.952, 19.709], [2.954, 2.189, 24.677], [6.454, 2.19, 24.679], [-0.182, 8.399, 19.745], [4.703, 6.138, 25.052], [-0.513, 6.608, 20.916], [0.994, 10.292, 21.468], [8.461, 3.517, 17.788], [8.259, 5.168, 21.478], [9.662, 5.194, 17.209], [-0.55, 8.913, 23.295], [8.206, 3.334, 25.101], [2.953, 8.912, 23.292], [4.692, 5.049, 21.481], [6.476, 2.56, 19.457], [2.958, 6.19, 23.093], [9.453, 0.488, 19.247], [2.056, 7.876, 15.796], [6.448, 8.911, 23.294], [8.198, 10.025, 23.578], [6.452, 6.192, 23.093], [8.199, 0.89, 25.051], [3.289, 2.52, 19.439], [8.104, 3.88, 19.805], [4.701, 10.028, 23.581], [6.458, 3.662, 23.285], [1.203, 3.331, 25.095], [-0.508, 1.366, 21.058], [4.833, 2.319, 21.358], [4.818, 3.778, 19.873], [6.45, 5.168, 19.551], [-0.546, 6.192, 23.092], [4.706, 4.778, 23.57], [4.702, 0.893, 25.058], [-0.55, 7.435, 24.681], [8.242, 10.288, 21.354], [2.952, 7.436, 24.681], [4.746, 10.258, 21.347], [8.198, 8.58, 25.106], [2.702, 10.207, 19.733], [-0.717, 1.964, 17.828], [1.112, 5.074, 21.074], [6.553, 6.474, 21.047], [-0.548, 2.189, 24.675], [1.202, 6.136, 25.048], [2.956, 3.66, 23.283], [1.202, 0.89, 25.048], [-0.55, 0.941, 23.092], [8.096, 7.719, 20.76], [6.517, 1.169, 20.965], [6.448, 7.436, 24.682], [6.207, 10.211, 19.22], [1.55, 3.624, 19.449], [1.202, 10.023, 23.576], [4.334, 9.039, 19.673], [2.909, 6.342, 20.932], [7.898, 9.004, 18.363], [8.162, 2.379, 21.308], [1.357, 2.333, 21.133], [4.839, 7.545, 20.898], [2.96, 0.941, 23.094], [1.202, 8.579, 25.104], [3.034, 1.222, 21.006], [1.286, 7.539, 21.51], [6.449, 0.942, 23.095], [-0.546, 3.661, 23.281], [4.699, 8.583, 25.11], [1.206, 4.775, 23.57], [8.202, 6.138, 25.05], [4.704, 3.336, 25.096], [5.795, 8.286, 18.252], [2.742, 1.569, 16.497], [9.764, 6.814, 15.924], [1.625, 7.229, 16.649], [4.28, 9.941, 16.312], [3.115, 5.006, 19.418], [1.42, 8.929, 20.324], [4.91, 3.896, 17.433], [6.071, 9.916, 11.541], [0.616, 3.928, 17.599], [8.406, 10.546, 14.236], [1.264, 6.561, 17.544], [1.62, 1.52, 16.933], [9.397, 5.622, 19.203], [8.305, 0.858, 16.408], [5.379, 3.228, 16.596], [3.759, 9.629, 17.308], [1.298, 1.633, 18.26], [8.82, 9.294, 19.915], [4.828, 10.223, 15.343], [6.67, 9.149, 18.56], [0.496, 1.371, 16.253], [8.375, 0.45, 15.308]]}, "run_times": ["melt and quench of 2 cells with the learned potential PET-MAD, 64 runs (167 atoms): 2,160 to 5,905 s each on 4 vCPUs (AMD EPYC, Intel Xeon).", "r²SCAN relaxation, 125 runs (167 atoms): 148 to 845 s each on 16 vCPUs (AMD EPYC, Intel Xeon).", "HSE06 single point, 4 runs (167 atoms): 375 to 515 s each on 16 vCPUs (AMD EPYC)."]}